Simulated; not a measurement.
{"film": "amorphous In–Sn–Zn oxide (In:Sn:Zn = 4:1:1)", "defect": "an oxygen vacancy", "series": "Oxygen vacancies in amorphous In–Sn–Zn oxide (In:Sn:Zn = 4:1:1), from site to site", "method": "Plane-wave PAW DFT in our DFT code, at the one k-point (¼, ¼, ¼) and at the film's own fixed lattice. r²SCAN found the structures, with the middle of a smooth cutoff at 330 eV in the searches and then at 540 eV. HSE06, DD-PBE0 and HISS are single points at those structures, at 510 eV. DD-PBE0 has 1/ε∞ = 0.248 of exact exchange, by the film's calculated ε∞, and HISS is a double range-separated hybrid. An even number of electrons was relaxed without spin, and then tested for a lower magnetic state in r²SCAN, but in the hybrids only at saddles with a narrow gap. \"HSE06, relaxed\" is no single point, but has each structure converged again in HSE06. At each charge DFT relaxed starting structures about the site, and for a full shell that stayed there a learned potential proposed more. The lowest form at the site was taken, which needn't be the lowest in the cell. Where hops were searched, it then settled, step by step, into any lower minimum that it reaches with its electrons kept, either over less than 0.2 eV or, if that minimum is no hop away, by a way no higher than its lowest hop. Values are for the settled form unless they say otherwise. A vacancy lies at that O site of the perfect film which is left over when all O are matched to those by the least movement, so it can move while trapped electrons stay on some of the same metals. An ionised one often settles at another site, and its main level then includes that move. Annealing, which wasn't done, would let an ionised one find lower sites and the glass close up further about it, and so raise its levels. Where no other start held two electrons, some moved metals or an O by 1 to 3 Å to make room for them, and how fast such a form arises is unknown. A formation energy has the Fermi level at the conduction edge, counts O from ½O₂ and H from ½H₂ at rest, and has Kumagai and Oba's correction for a charge's images. A level (q/q′) is the Fermi level at which those charges tie. Levels are counted from the same method's conduction edge in the perfect cell, with its atoms at rest, so a negative one is in the gap and a positive one in the band. That edge is at Γ, from a 2×2×2 mesh. Electrons that spread over more than a quarter of the atoms are the band's, and give no value. Atoms' shares and charges, lengths and harmonic wavenumbers are r²SCAN's. A free energy adds the ideal gas and three modes for each atom that comes or goes, and no other change in the film's vibrations or edges. To see whether the glass itself had relaxed, each full shell's form was undone, with any missing O put back in the best of up to 25 holes. A form one hop away wasn't, and may include such a gain. It's the end of one of the lowest few hops, and others may end lower. A metal counts as bonded to O and to H within 2.65 and 2.45 Å for In, 2.6 and 2.35 Å for Sn and 2.5 and 2.25 Å for Zn. A bond to O is broken or made if it passes that by 0.15 Å on both sides. Coordinates are in Å from the O, the vacant site, the H or the middle of two H.", "film's_making": "The film is modelled by 6 cubic and periodic cells of 150 atoms, with no surface and no hydrogen of their own. They're fully oxidised (In at +3, Sn at +4, Zn at +2), so no cation dopes them, and they have no carriers. A learned potential cooled each from a melt, at 30 K/ps from 1,900 to 700 K, at no pressure. Its cations began mixed at random, and cells so small can't show whether they would separate. r²SCAN relaxed the cells to zero pressure, though a cube keeps a shear stress, mostly of 1 to 2 GPa, and aged them: it put a vacancy (neutral, and +2) or a proton at each O, or a hydride beside each metal atom, relaxed, undid that and relaxed again, and kept forms that were over 0.04 eV lower with no O–O or metal–metal bond. A wider search can still find lower ones. A sputtered or ALD film isn't made so, and its structure may differ.", "known_errors": "A random sample of defects was repeated, across some tens of amorphous oxides of In or Sn with various other cations. At the same structures, 34 r²SCAN levels differed in VASP by 0.03 eV, and 70 formation energies by 0.05 (root mean squares; 2 and 4% of the gap). From each method's conduction edge, 136 levels lay on average 0.53 eV higher in r²SCAN than in the RPA with G₀W₀'s edge, and 0.38 higher in HSE06 (20 and 14% of G₀W₀'s gap). DD-PBE0's and HISS's differed from the RPA's by 2 and 4% of it (root mean squares), though their gaps are 19 and 23% wider. None of those was a one-electron level, or that of a hydroxyl's own search. The following tests are of the same methods in amorphous In–Ga–Zn oxides, and not in this film. At 34 sites r²SCAN's search was repeated with twice the effort and another seed. Of their 60 forms, 49 kept their energy within 0.05 eV. Seven came out lower, by up to 0.4 eV (about 30% of r²SCAN's gap), and four higher, by up to 0.75. Forms in five compositions were relaxed again in cells eight times as large, in r²SCAN at the lower cutoff and with no new search. Some bare vacancies then gave their electrons to the band, and fell by 0.4 to 1.5 eV (30% of r²SCAN's gap or more), so the small cell can hold forms that a film wouldn't. They were all three neutral ones whose filled level lay within 0.3 eV of the conduction edge, three of 13 from there to 0.7, and seven of nine at +1 within 0.6, but none of 13 deeper forms. With electrons kept at the defect, 39 levels moved by 0.05 eV (root mean square; 4% of that gap), and 81 formation energies by 0.06, but 20 others, in which more than five atoms move over 0.5 Å, by 0.18 (15%). Where the ionised vacancy barely stays at its site, how far it settles depends on the search. ", "lab_check": "Nothing that this method gives for defects in this film has been checked against measurements. Against six measured amorphous oxides with Sn or Mg, HSE06's gaps were on average 31% too narrow, and HISS's and DD-PBE0's 12 and 15% off (root mean squares). What follows is of the same method in oxides of In, Ga and Zn alone. We found no measured thermodynamic level or formation energy of this defect in an amorphous film, so those and their trends with composition are unchecked. In crystalline ZnO, each method makes the vacancy deep, with no stable +1 charge, as is observed. Its filled level's depth there was 32% (1.0 eV) less than its absorption peak's energy in HSE06, which misses our bar of 0.8 eV, and 9 to 11% less in DD-PBE0 and HISS. With no bar set, 53 neutral vacancies' filled levels in amorphous InGaZnO₄ were compared with the mean optical depths of states in two sorts of transistor, which were put down to vacancies only by comparison with DFT. On average HSE06's were 17 and 31% too shallow, DD-PBE0's 36 and 13% too deep, and HISS's within 15%. HSE06's gap of amorphous InGaZnO₄ is 21% under measured ones, and DD-PBE0's and HISS's are 8 to 9% over.", "cell": {"atoms": "In40 Sn10 Zn10 O90", "side_Å": 12.52, "film's_density_g/cm³": 6.72}, "site": "cell 1, site 100 (In2SnZn), an O that was chosen at random, apart from its cell's others", "that_O_in_the_perfect_film": {"its_metals_(and_how_many_O_each_has)": "Zn at 2.10 Å (5 O), Sn at 2.12 Å (6 O), In at 2.16 Å (6 O), In at 2.20 Å (6 O)", "Bader_charge_e": -1.3, "electron's_potential_energy_over_the_mean_at_O_eV": -0.32, "atoms_within_3.5_Å_xyz": "O 0.00 0.00 0.00; Zn -0.52 -0.33 -2.01; Sn 2.11 -0.03 -0.16; In -1.20 -1.56 0.87; In -0.31 2.11 0.54; O 1.50 0.54 -2.18; O 1.83 2.02 -0.08; O -1.83 -1.60 -1.25; O -0.51 1.45 2.52; O 0.75 -2.47 1.57; O 2.28 -1.89 -0.90; O -0.40 2.72 -1.60; O 2.74 -0.30 1.75; O -3.26 -0.59 1.02"}, "cell's_gap_eV": {"r²SCAN": 0.85, "HSE06": 1.87, "DD-PBE0": 2.54, "HISS": 2.76, "HSE06, relaxed": 1.97}, "calculated_static_permittivity_in_the_correction": 15.4, "charges": [{"charge": "+2", "starting_structures": "26, of which 13 went to another place or bonding", "has_settled_at_another_O_site": {"its_metals_(and_how_many_O_each_has)": "Zn at 1.97 Å (4 O), In at 2.09 Å (5 O), In at 2.10 Å (5 O), In at 2.36 Å (6 O)", "Bader_charge_e": -1.27, "electron's_potential_energy_over_the_mean_at_O_eV": 0.14}, "from_the_chosen_site_Å": 4.44, "film's_change": {"furthest_move": "O by 2.62 Å", "move_over_0.5_Å": "12 O, 3 Zn and 5 In", "bonds_broken": "8 In–O and 6 Zn–O", "bonds_made": "10 In–O, 1 Sn–O and 6 Zn–O"}, "atoms_within_3.5_Å_xyz": "O 1.33 -0.27 -0.42; O -0.77 1.63 0.49; In 0.97 0.80 1.39; Zn 0.32 0.57 -1.85; O -1.19 -0.76 -2.01; In 0.99 -2.29 0.09; In -2.53 0.29 -0.71; O 1.23 -1.34 2.04; O -0.94 -2.54 0.76; O 0.57 2.51 -1.74; O -1.34 0.24 2.99; Zn 3.20 -0.03 -0.87; O 2.41 2.24 0.78", "formation_energy_eV": {"r²SCAN": 0.58, "HSE06": 0.99, "DD-PBE0": 1.58, "HISS": 2.34, "HSE06, relaxed": 1.01}, "of_which_the_images'_correction_in_r²SCAN_eV": 0.32, "formation_energy_at_the_chosen_site,_before_it_settles_eV": {"r²SCAN": 2.57, "HSE06": 2.86, "DD-PBE0": 3.47, "HISS": 4.28, "HSE06, relaxed": 2.93}}, {"charge": "+1", "starting_structures": "4, of which 4 gave electrons to the conduction band", "no_form": "r²SCAN found none here, and the hybrids weren't tried."}, {"charge": "0", "starting_structures": "79, of which 55 gave electrons to the conduction band, 1 trapped their charge elsewhere in the film and 7 went to another place or bonding", "trapped_electrons": {"of_the_highest_filled_level": "In with 4 O has 20% (and gains 0.72 e), In with 5 O has 6% (and gains 0.18 e)", "closest_of_those_metals": "In–In at 3.16 Å, against 3.80 in the perfect film"}, "film's_change": {"furthest_move": "O by 1.06 Å", "move_over_0.5_Å": "4 O, 2 Zn and 1 In", "bonds_broken": "2 In–O and 2 Zn–O", "bonds_made": "3 In–O, 1 Sn–O and 3 Zn–O"}, "atoms_within_3.5_Å_xyz": "In -0.54 1.54 0.32; O 0.94 -1.67 0.91; In -1.29 -1.49 0.86; Sn 2.21 -0.19 -0.12; Zn -0.61 -0.28 -2.18; O 1.70 1.83 0.03; O 1.32 0.45 -2.11; O -1.79 -1.51 -1.23; O -0.49 1.52 2.43; O -0.43 2.71 -1.60; O 2.49 -1.86 -1.26", "trapped_electrons'_Kohn–Sham_level_eV": {"r²SCAN": 0.0, "HSE06": -0.36, "DD-PBE0": -0.96, "HISS": -0.68, "HSE06, relaxed": -0.55}, "formation_energy_eV": {"r²SCAN": 4.06, "HSE06": 4.04, "DD-PBE0": 4.07, "HISS": 4.91, "HSE06, relaxed": 4.03}}], "level_(+2/0)_from_the_conduction_edge_eV": {"r²SCAN": 1.74, "HSE06": 1.52, "DD-PBE0": 1.24, "HISS": 1.28, "HSE06, relaxed": 1.51}, "stable_charge_at_the_conduction_edge,_before_any_hop": {"r²SCAN": "+2", "HSE06": "+2", "DD-PBE0": "+2", "HISS": "+2", "HSE06, relaxed": "+2"}, "those_methods_agree_on_it": true, "levels_with_every_charge_at_the_chosen_site_eV": {"(+2/0)": {"r²SCAN": 0.74, "HSE06": 0.59, "DD-PBE0": 0.3, "HISS": 0.31, "HSE06, relaxed": 0.55}}, "notes": ["At charge 0, in r²SCAN, the highest filled level lies over the conduction edge or within 0.3 eV of it, so in a larger cell the band may take its electrons.", "At charge 0, r²SCAN's search found a way under 0.2 eV high on which it gives electrons to the conduction band.", "At charge 0, the first starts gave no form, so further ones moved metals or an O by 1 to 3 Å, and how fast this one arises is unknown.", "At charge 0, a start in which the vacancy went to another site lay 1.2 eV lower in the search."], "note_on_the_runs": "A run of rough relaxations has up to four, with the time of all and the steps of the longest.", "run_times": ["rough r²SCAN relaxations of a search, in our DFT code, 61 runs (149 to 150 atoms): 62 to 2,194 s each on 4 vCPUs (AMD EPYC, Intel Xeon).", "relaxations with a learned potential, and not DFT, 2 runs (149 atoms): 6 to 8 s each on one shared H100.", "r²SCAN relaxation and single point, in our DFT code, 5 runs (149 to 150 atoms): 173 to 544 s each on 8 vCPUs (AMD EPYC, Intel Xeon).", "single points in HSE06, DD-PBE0, HISS, with the search for lower states, in our DFT code, 4 runs (149 to 150 atoms): 40 to 51 s each on one H100.", "HSE06 relaxation and single point, in our DFT code, 4 runs (149 to 150 atoms): 21 to 44 s each on one H100.", "the molecule O₂ in each method, in our DFT code (2 atoms): 44 s on one H200.", "r²SCAN force constants by finite differences, in our DFT code (150 atoms): 193 s on 8 vCPUs (AMD EPYC).", "single points in r²SCAN, HSE06, DD-PBE0, HISS, with the search for lower states, in our DFT code (150 atoms): 110 s on one H100.", "single points in HSE06, with the search for lower states, in our DFT code (150 atoms): 36 s on one H100."]}